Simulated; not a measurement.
{"formula": "Dy2O3", "space_group": "Ia-3", "property": "point defect", "of": {"defect": "S on O's site"}, "method": {"name": "DD-RSH-CAM supercell at one k-point, with the atoms relaxed from where r²SCAN left them after a search in PBEsol, and corrected for its size, with r²SCAN's changes of energy in a larger supercell of 160 atoms", "program": "VASP 6.6.1, with our DFT code for the band gap and the permittivities, and pydefect 0.10.1 for the correction", "known_error": "This sort of defect wasn't checked systematically, but donors' levels deeper than 0.1 eV were 0.4 eV from measured ones on average, and anion vacancies' 0.2 eV; those tests had no larger supercell and no relaxation in the hybrid."}, "notes": ["In our tests on nine oxides of Zn, Cd or main-group metals, DD-RSH-CAM's gap was always wider than the measured one, by 0.7 eV on average. So this gap may be too wide, and levels may lie nearer one edge or both than is given.", "The remaining notes are on the crystal's structure and ground state.", "Dy is calculated as trivalent, with its 4f electrons held in the core, so their moment and levels are left out. Its PAW file is pslibrary's, regenerated with an added f projector that was set by agreement with VASP.", "The gap in r²SCAN is usually too narrow, but the 4f levels that are left out, above all Pr's and Tb's, can really lie inside a wide gap, and make the real one narrower still."], "caution": "Some of these results are doubtful; see the notes after them.", "values": {"host_band_gap_eV": 6.91, "stable_charges": [4, 2, 0, -1, -2], "further_charges_may_be_stable": true, "transition_levels": [{"charges": "+4/+2", "above_valence_band_eV": 2.23, "below_conduction_band_eV": 4.68}, {"charges": "+2/0", "above_valence_band_eV": 2.79, "below_conduction_band_eV": 4.12}, {"charges": "0/-1", "above_valence_band_eV": 6.19, "below_conduction_band_eV": 0.72}, {"charges": "-1/-2", "above_valence_band_eV": 6.66, "below_conduction_band_eV": 0.25}]}, "structure": {"cell": {"a": 10.598}, "sites": [["Dy", "8a", 0, 0, 0], ["Dy", "24d", 0.2825, 0, 0.25], ["O", "48e", 0.0986, 0.141, 0.6295]], "relaxed_in": "r²SCAN", "starting_structure": "a calculated one from the Materials Project"}, "ground_state": {"method": "r²SCAN", "program": "our DFT code", "energy_above_hull_meV_per_atom": 0, "magnetic_order_without_4f_moments": "none"}, "notes_on_the_results": {"notes": ["Charges from +4 to −2 were calculated, in a supercell of 80 atoms whose images lie 10.6 Å apart. There, at one mean-value k-point, away from Γ, VASP relaxed 50 defect structures with PBEsol, and then, with r²SCAN, the best at each charge that the defect held. A relaxation stops, often at its first step in the second functional, once it is predicted to gain under 4 meV more in the first or 8 meV in the second, and that gain is counted. One that runs out of steps may have up to 50 meV left. The size correction (after Kumagai and Oba) uses a static permittivity of 12.8.", "VASP then relaxed the perfect cell and eight of the defect's structures in DD-RSH-CAM, on the same lattice. The perfect cell's atoms moved by up to 0.02 Å, which gained 0.08 eV, and the defect's structures were given the same moves beforehand. The valence-band top is the perfect cell's highest level, moved by r²SCAN's step from its k-point to the true top. The gap of 6.91 eV is DD-RSH-CAM's by our DFT code on r²SCAN's structure, plus the 0.02 eV by which relaxing widened it at the cell's k-point. The 4f electrons of Dy are held in the core, so any band edge, level or trapping that they would bring is left out. DD-RSH-CAM's share of exact exchange falls from 100% at short range to 26% at long range, which is the inverse of the crystal's electronic permittivity, and is half way between at 0.4 Å.", "With r²SCAN, VASP also relaxed the states that are stable or nearly so in a larger supercell, of 160 atoms whose images lie 15.0 Å apart, and corrected them likewise. That changed their energies by +0.17 eV at +4, +0.14 eV at +3, +0.03 eV at +2, −0.04 eV at +1, −0.04 eV at 0, 0.00 eV at −1 and +0.07 eV at −2. DD-RSH-CAM wasn't run in that cell, and its energies at those charges are given the same changes.", "As the Fermi level rises through the gap, the defect's charge goes from +4 to +2, then 0, then −1, then −2. (+4/+2) lies 2.23 eV above the valence-band top and 4.68 eV below the conduction-band bottom. It takes more than one electron at once (negative U), and there the charge +3 lies 0.94 eV higher. (+2/0) lies 2.79 eV above the valence-band top and 4.12 eV below the conduction-band bottom. It takes more than one electron at once (negative U), and there the charge +1 lies 0.39 eV higher. (0/−1) lies 6.19 eV above the valence-band top and 0.72 eV below the conduction-band bottom. (−1/−2) lies 6.66 eV above the valence-band top and 0.25 eV below the conduction-band bottom.", "Counting from the valence-band top, the study from r²SCAN's energies, in HSE06's gap of 5.5 eV, has (+4/+2) at 0.92 eV; (+2/0) at 1.65 eV; (0/−1) at 5.15 eV. That puts (+4/+2) 4.57 eV, (+2/0) 3.84 eV and (0/−1) 0.33 eV below HSE06's conduction-band bottom.", "At a charge of 0, it has 4 Dy at 2.48 to 2.71 Å and 2 O at 2.92 to 2.99 Å, where O had 4 Dy at 2.26 to 2.31 Å and 1 O at 2.92 Å, and lies 0.4 Å off the site. At a charge of −1, with one unpaired electron and 79% of the atoms' spin on four Dy, it has 4 Dy at 2.49 to 2.71 Å and 2 O at 2.94 to 2.99 Å, where O had 4 Dy at 2.26 to 2.31 Å and 1 O at 2.92 Å, and lies 0.4 Å off the site. At a charge of −2, it has 4 Dy at 2.48 to 2.69 Å and 2 O at 2.95 to 3.00 Å, where O had 4 Dy at 2.26 to 2.31 Å and 2 O at 2.92 to 3.14 Å, and lies 0.4 Å off the site. At a charge of +2, it has 1 O at 1.67 Å, where O had 4 Dy at 2.26 to 2.31 Å, and lies 1.4 Å off the site. At a charge of +4, it has 2 O at 1.57 Å, where O had 4 Dy at 2.26 to 2.31 Å, and lies 2.2 Å off the site.", "The defect's own relaxation in DD-RSH-CAM gained 0.27 eV at +4, 0.40 eV at +3, 0.12 eV at +2, 0.07 eV at +1, 0.03 eV at 0, 0.06 eV at −1 and 0.07 eV at −2.", "The following capture's numbers are only for information, and aren't settled, since one of its two states isn't counted as stable. At a charge of +2 the defect can capture an electron from the conduction-band bottom, which frees 3.74 eV. The atoms then move, by 4.8 amu^½ Å in mass-weighted distance, and give 2.29 eV to phonons, so the emission peaks at 1.45 eV. Of that relaxation, 0.34 eV is the correction for the cell's size, mostly for the ions' polarisation beyond it. The motion and its forces are only those within the cell. By the forces that set off that motion, the phonons' mean energy is 52 meV, and so the Huang–Rhys factor is 44. That makes the band 0.81 eV wide at half its height in the cold, and 0.93 eV at 300 K. The two states' parabolas cross 0.23 eV up, which is the classical barrier to capture without light. Any error in DD-RSH-CAM's gap passes into these energies. This capture is at the level (+2/+1), 3.17 eV above the valence-band top and 3.74 eV below the conduction-band bottom. That isn't among the levels above, since the state at a charge of +1 misses being stable by 0.39 eV where it comes nearest. In that state, with one unpaired electron and 81% of the atoms' spin on one O and one S, it has 1 O at 2.36 Å and 3 Dy at 2.49 to 2.65 Å, where O had 4 Dy at 2.26 to 2.31 Å, and lies 0.8 Å off the site.", "That near the conduction-band bottom, and at so high a charge, (−1/−2) may not lie in the gap at all, given the error of the correction for the cell's size.", "No charge more positive than +4 was calculated, though it may reach one, so a level may be missing. At a charge of +4 it has moved so far that it is really an interstitial beside a vacancy. An electron that might trap itself beside it wasn't sought. Only the nearest neighbours are listed, so longer bonds may be left out.", "The remaining notes are on the crystal's structure and ground state.", "Only estimates put some other structures of this formula higher, so one may still be lower. They rest partly on a stored DFT result in VASP's r²SCAN+rVV10, shifted by a fit to the scale of our DFT code's r²SCAN, and partly on a structure that a learned potential relaxed, and DFT didn't."]}, "run_times": {"this_property": ["Our DFT code, r²SCAN DFPT permittivity and Born charges with their ground state (40 atoms, 3×3×3 k-mesh): 87 s on 16 vCPUs (AMD EPYC).", "Our DFT code, RPA@r²SCAN dielectric matrix at one q-point with its ground state (40 atoms, 1 k-point, 2,483 empty bands, 100 eV screening cutoff): 50 s on 16 vCPUs (AMD EPYC).", "Our DFT code, DD-RSH-CAM single point (40 atoms, 2×2×2 k-mesh): 90 s on 16 vCPUs (AMD EPYC).", "Our DFT code, DD-RSH-CAM's screened stand-in single point with band energies (40 atoms, 2×2×2 k-mesh, bands at 2 k-points): 3.1 min on 16 vCPUs (AMD EPYC).", "Our DFT code, r²SCAN single point (40 atoms, 3×3×3 k-mesh): 10 s on 4 vCPUs (AMD EPYC).", "Our DFT code, HSE06 single point with band energies (40 atoms, 2×2×2 k-mesh, bands at 2 k-points): 2.6 min on 16 vCPUs (AMD EPYC).", "Our DFT code, r²SCAN single point with band energies (40 atoms, 32 k-points, bands at 4 k-points): 18 s on 4 vCPUs (AMD EPYC).", "Our DFT code, r²SCAN DFPT Γ-point phonons, permittivity and Born charges with their ground state (40 atoms, 3×3×3 k-mesh): 9.3 min on 16 vCPUs (AMD EPYC).", "pydefect, finite-size charge corrections, 76 runs: 2 to 4 s each on 4 vCPUs, summing to 3.0 min.", "Its runs, timed or not, include those on the perfect crystal, and the semilocal search for the defect's structures."]}}